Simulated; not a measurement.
{"formula": "BaSrNbO4", "space_group": "I4mm", "property": "band gap", "method": {"name": "HSE06, without phonons or spin–orbit coupling", "program": "dft", "known_error": "In our tests HSE06 left no gap in two magnets that are measured to have one of about 1 eV or more."}, "notes": ["The calculation keeps the crystal's symmetry, so it could miss a gap that needs orbitals or charges to order, or atoms to pair.", "Spin–orbit coupling, which is left out, can open a gap in a partly filled 4d or 5d shell.", "An atomic sphere holds only a third to three quarters of a 4d or 5d ion's spin.", "The remaining notes are on the crystal's structure and ground state.", "Without a U, r²SCAN can turn an insulating oxide or halide with moments into a metal.", "r²SCAN can give a metal moments that are too large, or that the real one lacks, and can choose the wrong order."], "values": {"band_gap_eV": 0.0, "sizes_of_the_largest_moments_within_atomic_spheres_μB": {"Nb": 0.27}}, "structure": {"cell": {"a": 4.047, "c": 13.132}, "sites": [["Ba", "2a", 0, 0, 0], ["Sr", "2a", 0, 0, 0.2937], ["Nb", "2a", 0, 0, 0.6503], ["O", "2a", 0, 0, 0.4882], ["O", "2a", 0, 0, 0.8067], ["O", "4b", 0, 0.5, 0.153]], "relaxed_in": "r²SCAN", "starting_structure": "a calculated one from the Alexandria database"}, "ground_state": {"method": "r²SCAN", "program": "dft", "energy_above_hull_meV_per_atom": 56, "band_gap_eV": 0.0, "magnetic_order": "antiferromagnetic"}, "run_times": {"this_property": ["HSE06 single point with band energies, 2 runs (14 atoms, 98 k-points, bands at 3 k-points, spin-polarised): 71 to 74 s each on 16 vCPUs (AMD EPYC).", "PBEsol+U single point, 2 runs (14 atoms, 16 k-points, spin-polarised): 9 to 10 s each on 4 vCPUs (AMD EPYC).", "PBEsol+U search for the lowest filling of the orbitals (14 atoms, 16 k-points, spin-polarised, light settings): 1.8 min on 4 vCPUs (AMD EPYC).", "PBEsol+U single point, 2 runs (14 atoms, 16 k-points, spin-polarised): 9 to 13 s each on 4 vCPUs (AMD EPYC).", "Together these used 48 vCPU-minutes."]}}